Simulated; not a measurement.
{"formula": "HfO2", "space_group": "Fm-3m", "property": "infrared spectrum", "method": {"name": "r²SCAN, from the harmonic vibrations at Γ and the Born charges", "program": "dft", "known_error": "In our tests of r²SCAN on 200 measured infrared and Raman lines of 41 crystals, half of the frequencies were within 1.6% and nine in ten within 7%, soft ones worst, but no intensity was compared with a measurement."}, "notes": ["By symmetry, the optical modes are T2g, seen in Raman spectra alone; and T1u, seen in infrared spectra alone.", "The lines are at their harmonic, transverse frequencies. Stability away from Γ wasn't calculated. Intensities are areas, averaged over directions and for a mole of the formula as it's written. A relative one has the largest as 100, and is null where symmetry forbids the line. Only the main shares of the kinetic energy are given.", "The values leave out spin–orbit coupling.", "The remaining notes are on the crystal's structure and ground state.", "The gap in r²SCAN is typically 20 to 30% too narrow, by our tests."], "values": {"infrared_active_lines": 1, "strongest_line_cm-1": 238, "its_intensity_km_per_mol": 3261, "total_intensity_km_per_mol": 3261, "highest_polar_longitudinal_frequency_cm-1": 634, "lines": [{"frequency_cm-1": 238, "symmetry": "T1u", "relative_intensity": 100, "raman_active": false, "kinetic_energy": "O 85%, Hf 15%"}, {"frequency_cm-1": 593, "symmetry": "T2g", "relative_intensity": null, "raman_active": true, "kinetic_energy": "O 100%"}]}, "structure": {"cell": {"a": 5.058}, "sites": [["Hf", "4a", 0, 0, 0], ["O", "8c", 0.25, 0.25, 0.25]], "relaxed_in": "r²SCAN", "starting_structure": "a calculated one from the Materials Project"}, "ground_state": {"method": "r²SCAN", "program": "dft", "energy_above_hull_meV_per_atom": 81, "magnetic_order": "none"}, "notes_on_the_results": {"notes": ["The Born charges, as means over directions and each element's atoms, are 5.50 for Hf and −2.75 for O. A flat surface's strongest phonon polariton, at which the permittivity is −1, lies at 586 cm⁻¹.", "The remaining notes are on the crystal's structure and ground state.", "The crystal lies 81 meV per atom above another structure of this formula, a measured one (COD 1528988) in space group P2_1/c."]}, "run_times": {"this_property": ["r²SCAN DFPT Γ-point phonons, permittivity and Born charges with their ground state (3 atoms, 7×7×7 k-mesh, 7×7×7 k-mesh for the density and further k-points of its own for the field's response): 9 s on 4 vCPUs (AMD EPYC)."]}}